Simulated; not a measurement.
{"formula": "Rb3Ac2NpS6", "space_group": "C2/m", "property": "magnetic ordering temperature, exchange couplings and magnons", "method": {"name": "r²SCAN+rVV10 fit to collinear orders' energies, with a classical Monte Carlo", "program": "The DFT code and UppASD 6.0.2", "known_error": "Our tests had too few crystals with such spins to give its error."}, "notes": ["These values belong to the calculated collinear order, which may well not be the real one, and another order would have others.", "The couplings are from the energies of collinear orders, with the relaxed crystal held. 10 runs were made, in cells of up to 24 atoms. The k-meshes have 12 to 18 points.", "The Curie–Weiss temperature is much rougher than an ordering temperature, and can have the wrong sign where couplings compete.", "With the same couplings, quantum spins S would have mean-field and Curie–Weiss temperatures (S + 1)/S times as large as these classical ones.", "The remaining notes are on the crystal's structure and ground state.", "A partly filled 5f shell has several states in r²SCAN, and a calculation can end in one that is up to 0.1 eV per atom above the lowest, with another gap and another ranking of the magnetic orders.", "The ground state's moments on neptunium are the spins alone, without the orbital moments that spin–orbit coupling brings. The real moments on neptunium, and their order, may be quite different, or they may vanish.", "r²SCAN puts the filled 5f levels of neptunium too high and the empty ones too low, so the real gap may be much wider than r²SCAN's.", "With spin–orbit coupling a gap in r²SCAN+rVV10 is usually too narrow, so it needn't be nearer the real one than the gap without.", "r²SCAN+rVV10 can choose the wrong magnetic order, or give one to a crystal that really has none."], "caution": "Some of these results are doubtful; see the notes after them.", "values": {"neel_temperature_K": null}, "structure": {"cell": {"a": 7.538, "b": 13.056, "c": 8.016, "beta": 108.29}, "sites": [["Rb", "2a", 0, 0, 0], ["Rb", "4g", 0, 0.3323, 0], ["Ac", "4h", 0, 0.1666, 0.5], ["Np", "2d", 0, 0.5, 0.5], ["S", "4i", 0.2477, 0, 0.7033], ["S", "8j", 0.2279, 0.3399, 0.7033]], "relaxed_in": "r²SCAN+rVV10", "starting_structure": "a calculated one from the Alexandria database"}, "ground_state": {"method": "r²SCAN+rVV10", "program": "dft", "energy_above_hull_meV_per_atom": 6, "magnetic_order": "antiferromagnetic"}, "notes_on_the_results": {"notes": ["Because of the f moments of Np, none of the figures below is given as a value.", "They are fitted to E = −Σ J e·e over pairs of unit vectors, so a positive J favours parallel spins. There are 4 couplings, out to 9.1 Å, which take in those of longer bonds. The fit misses the energies by 0.00 meV per spin, where those energies span 0.61 meV per spin. The spins are Np 4.0 μB, by the orders' net moments. Spin–orbit coupling is left out, and the functional describes the f moments of Np badly, so what follows may be far from the truth.", "The chief couplings in meV, each with the first atom's number of such neighbours and how their spins lie: Np–Np −0.15 (4 at 7.54 Å, half opposed), −0.14 (2 at 7.54 Å, opposed), 0.00 (2 at 8.02 Å, opposed), 0.00 (2 at 9.12 Å, parallel).", "All of one atom's couplings add up to: Np +0.28 meV. In such a sum each counts as positive where it favours this order. In the model, parallel spins lie 0.57 meV per spin above this order, with the structure held.", "Cooled in UppASD, the model ends in a spiral or canted state, 0.08 meV per spin below this order. That gain is 36.4% of the cooled state's energy. In that state the Np–Np pairs at 7.54 Å that are parallel in this order have a mean cosine of −0.50, and the Np–Np pairs at 7.54 Å that are opposed in this order have a mean cosine of −0.50.", "In a classical Monte Carlo (UppASD) the cooled state orders at 0.66 K, against 1.7 K in mean field. That state isn't the collinear order that was calculated. In one direction its order has next to no stiffness, since its layers or chains are hardly coupled or since couplings cancel, and a lone layer or chain of such spins never quite orders. So the Monte Carlo's figure is only an estimate: the temperature at which the order spreads across the finite sample that was simulated, or across one of its layers. Whether and where the real crystal orders would depend on its anisotropy and on quantum fluctuations, which are left out. The Curie–Weiss temperature is −3.3 K for these classical spins.", "The remaining notes are on the crystal's structure and ground state.", "The spins lie 7.5 Å or more apart and hardly couple, so they would be paramagnetic at all but the lowest temperatures."]}, "run_times": {"this_property": ["r²SCAN+rVV10 single point, 10 runs (24 atoms, spin-polarised): from 4.3 min (12 k-points) to 22 min (18 k-points) on 16 vCPUs, summing to 86 min.", "UppASD, classical Heisenberg Monte Carlo temperature scan with the model's ground state (2 spins and 10 couplings per cell, supercells of some thousands of spins): 70 s on 16 vCPUs (Intel Xeon).", "Together these used 23 vCPU-hours."]}}